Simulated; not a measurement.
{"formula": "LiCuVO4", "space_group": "Imma", "property": "vacancy", "of": {"defect": "O vacancy", "site": ["O", "8h", 0, 0.0137, 0.7269], "charge": 0}, "method": {"name": "r²SCAN supercell, relaxed in a fixed cell", "program": "dft", "known_error": "In 25 pure metals the vacancy's energy was 0.3 eV from the measured one on average and up to 1.1 eV off, and O's in twelve oxides 0.8 eV and up to 1.9; no alloy or metallic compound was checked, and of magnetic compounds only two oxides, whose O vacancies were 0.3 and 0.9 eV too high."}, "notes": ["It is in an antiferromagnetic supercell of 112 atoms that repeats every 11.3 Å.", "In the compound the chemical potential of O is at most its element's, and wherever it is lower, the vacancy costs less by as much.", "This functional tends to spread electrons that may really be localised, with a distortion and a deep level, and no starting structure was made to localise a single one.", "Only the neutral defect was calculated, though in a crystal with a gap a charged one may cost less.", "An element's sites are numbered in the order in which the structure lists them.", "The remaining notes are on the crystal's structure and ground state.", "r²SCAN can choose the wrong magnetic order, or give one to a crystal that really has none."], "caution": "Some of these results are doubtful; see the notes after them.", "structure": {"cell": {"a": 5.638, "b": 5.739, "c": 8.764}, "sites": [["Li", "4c", 0.25, 0.25, 0.25], ["Cu", "4a", 0, 0, 0], ["V", "4e", 0, 0.25, 0.6164], ["O", "8h", 0, 0.0137, 0.7269], ["O", "8i", 0.2366, 0.25, -0.001]], "relaxed_in": "r²SCAN", "starting_structure": "a measured one from the Crystallography Open Database"}, "values": {"formation_energy_with_its_atom_put_in_its_element_eV": 3.53, "the_same_with_no_atom_moved_eV": 4.7, "element_as": "O₂ molecules", "change_of_net_moment_muB": null}, "ground_state": {"method": "r²SCAN", "program": "dft", "energy_above_hull_meV_per_atom": 5, "magnetic_order": "antiferromagnetic"}, "notes_on_the_results": {"notes": ["Those differ slightly, which adds to the error of any difference between the runs, and can by itself fail a check.", "Of the sites that DFT relaxed, the cheapest is O1.", "Relaxing moves the nearest atom, V, by 1.10 Å outwards. The distances that shorten by 0.4 Å or more, to under 3.6 Å, are 1 V–V from 3.52 to 2.66 Å, 1 O–V from 3.37 to 2.01 Å, 2 Li–V from 3.51 to 3.05 Å, 2 O–V from 3.39 to 2.65 Å and 1 O–O from 3.98 to 3.42 Å.", "It has a net moment of 1.48 μB. This cell's electrons don't divide between the spins in whole numbers, as a lone defect's would, so its moment is unsure. The crystal's gap in r²SCAN is 1.08 eV, and the vacancy leaves 1.0 electrons in it, about 0.6 eV above the valence band, and 1.0 electrons in the conduction band or near it. Further filled levels lie up to about 0.2 eV above the valence band. In so small a cell, the vacancy's energy can lie 0.5 eV from a lone one's.", "A learned potential (PET-OMat) gave DFT its first guesses. It also pushed the atoms around this vacancy to look for other minima, and the lowest that it reached in that way led DFT to a higher form. DFT also started from the undistorted crystal, and that gave the form that counts. Also relaxed: another O1 from the undistorted crystal, 0.04 eV higher (its largest move is V's 1.11 Å, its shortest new contact is O–V at 2.01 Å and its highest filled level lies about 1.0 eV above the valence band); O1 from a pushed guess, whose vacancy moves to a neighbouring O2 site, 0.11 eV higher; a third O1, 0.57 eV higher (its largest move is V's 0.33 Å and its highest filled level lies about 1.0 eV above the valence band); O1 from its first guess, 0.59 eV higher; a fourth O1, 0.60 eV higher; another O1 from its first guess, 0.61 eV higher; O2 from the undistorted crystal, 0.61 eV higher; another O2 from its first guess, 0.65 eV higher; O2 from its first guess, 0.65 eV higher; another O2 from the undistorted crystal, 0.68 eV higher. The calculation didn't finish for a second starting structure for a fourth O1, which might be lower.", "The remaining notes are on the crystal's structure and ground state.", "Learned potentials relaxed some other structures of this formula and put them higher, and DFT didn't calculate them, so one may still be lower.", "Without a U, the gap in r²SCAN of a compound with moments on an open d shell can be several times too narrow."]}, "run_times": {"this_property": ["The learned potential PET-OMat, relaxations of a supercell with a vacancy (111 atoms, 6 defect positions): 7.1 min on 16 vCPUs (AMD EPYC).", "r²SCAN relaxation in a fixed cell, 17 runs (8 k-points, spin-polarised): from 85 s (112 atoms, 6 steps) to 8.4 min (111 atoms, 18 steps) on 16 vCPUs, summing to 60 min.", "r²SCAN single point, 31 runs (spin-polarised): from 14 s (28 atoms, 64 k-points) to 2.5 min (111 atoms, 16 k-points) on 16 vCPUs, summing to 41 min.", "r²SCAN relaxation in a fixed cell, with its SCF unconverged (111 atoms, 8 k-points, spin-polarised, 22 steps): 93 min on 16 vCPUs (AMD EPYC).", "r²SCAN relaxation in a fixed cell, unfinished (111 atoms, 8 k-points, spin-polarised): 5.0 h on 32 vCPUs (AMD EPYC).", "r²SCAN relaxation in a fixed cell (111 atoms, 8 k-points, spin-polarised, 18 steps): 68 min on 16 vCPUs (AMD EPYC).", "Together these used 232 vCPU-hours.", "Its runs, timed or not, include those on the perfect crystal, but not any shared ones behind its element's energy."]}}